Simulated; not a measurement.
{"formula": "Y2Cu2O5", "space_group": "C2/m", "property": "magnetic ground state among collinear orders", "method": {"name": "r²SCAN", "program": "dft", "known_error": "On insulators without a U in our tests, it told rightly whether a magnet has a net moment or is an antiferromagnet in 124 of 135, missed measured ordered moments by 0.4 μB on average, and gave an order to 9 of 22 that really have none. Its competing phases and elements may have used any of our builds. Put on one zero, their energies agreed within 0.13 meV per atom in nine of ten, but about one magnetic run in fifty ended in another state."}, "notes": ["The moments are spins alone, and a site's is that within a sphere whose radius is about 0.4 of its atom's shortest bond.", "A label such as O2 counts that element's sites, in the structure's order."], "caution": "Some of these results are doubtful; see the notes after them.", "values": {"magnetic_order": "antiferromagnetic", "kind_of_order_is_decided_in_this_method": true, "net_moment_μB_per_formula_unit": 0.0, "site_moments_μB": {"Cu": [0.5, -0.5], "O2": [0.06, -0.06]}, "list_of_orders": [{"order": "the ground state's order (spins opposed in all of the Cu–Cu pairs at 3.05 Å, all at 3.79 Å, all at 3.90 Å and half at 3.91 Å)", "energy_meV_per_magnetic_atom": -87}, {"order": "spins opposed in none of the Cu–Cu pairs at 3.05 Å, all at 3.79 Å, all at 3.90 Å and half at 3.91 Å", "energy_meV_per_magnetic_atom": -84}, {"order": "spins opposed in all of the Cu–Cu pairs at 3.05 Å, none at 3.79 Å, all at 3.90 Å and half at 3.91 Å", "energy_meV_per_magnetic_atom": -39}, {"order": "spins opposed in none of the Cu–Cu pairs at 3.05 Å, none at 3.79 Å, all at 3.90 Å and half at 3.91 Å", "energy_meV_per_magnetic_atom": -37}, {"order": "parallel spins (0.3 μB on Cu)", "energy_meV_per_magnetic_atom": 0}]}, "structure": {"cell": {"a": 12.34, "b": 3.894, "c": 4.89, "beta": 111.68}, "sites": [["Y", "4i", 0.3816, 0, 0.0977], ["Cu", "4i", 0.1033, 0, 0.3983], ["O", "2a", 0, 0, 0], ["O", "4i", 0.1903, 0, 0.8042], ["O", "4i", 0.4096, 0, 0.6245]], "relaxed_in": "r²SCAN", "starting_structure": "a calculated one from the Alexandria database"}, "ground_state": {"method": "r²SCAN", "program": "dft", "energy_above_hull_meV_per_atom": 61}, "notes_on_the_results": {"notes": ["By their coarse meshes of k-points, the list's energies can be several meV off.", "Another structure of this formula, a measured one (COD 1539599) in space group Pna2_1, lies 30 meV per atom below the crystal.", "Spins are opposed in all of the Cu–Cu pairs at 3.06 Å and in all at 3.79 Å. The pairs that O bridges at over 140° are Cu–O–Cu at 3.79 Å (180°) and 3.89 Å (171°), all opposed.", "This is the lowest state found from 14 collinear starts. The list's distances and energies, per Cu, are from rougher runs with fewer k-points, on the structure relaxed from parallel spins. With the two compared states relaxed and with the full k-points, this state lies 84 meV per Cu below parallel spins. The list leaves out further states, from +0.6 up. In the list, the state at 0 is a metal.", "Without a U, the gap in r²SCAN of a compound with moments on an open d shell can be several times too narrow."]}}